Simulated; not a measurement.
{"formula": "La2MnN3", "space_group": "P1", "property": "band gap", "method": {"name": "HSE06, without phonons or spin–orbit coupling", "program": "dft", "known_error": "In our tests HSE06 and r²SCAN disagreed on which magnets are half-metals, as on Co₂MnSi and Co₂FeSi, and we have no test of one spin's gap against measurement."}, "notes": ["HSE06 exaggerates a metal's splitting of the spins, and can make a half-metal of one that really has no such gap, or no moments.", "The calculation keeps the crystal's symmetry, so it could miss a gap that needs orbitals or charges to order, or atoms to pair.", "The remaining notes are on the crystal's structure and ground state.", "r²SCAN can give a metal moments that are too large, or that the real one lacks, and can choose the wrong order."], "caution": "The crystal's structure or ground state is in some doubt; see the notes after the results.", "structure": {"cell": {"a": 5.51, "b": 6.171, "c": 12.059, "alpha": 88.31, "beta": 86.34, "gamma": 63.71}, "sites": [["La", "1a", 0, 0, 0], ["La", "1a", 0.0623, 0.8098, 0.3008], ["La", "1a", 0.1856, 0.6155, 0.7128], ["La", "1a", 0.3832, 0.1917, 0.226], ["La", "1a", 0.484, 0.9992, 0.7918], ["La", "1a", 0.6062, 0.8147, 0.4956], ["La", "1a", 0.68, 0.6153, 0.0796], ["La", "1a", 0.9131, 0.1953, 0.5685], ["Mn", "1a", 0.302, 0.3992, 0.981], ["Mn", "1a", 0.3356, 0.41, 0.475], ["Mn", "1a", 0.7536, 0.4052, 0.3179], ["Mn", "1a", 0.7784, 0.3985, 0.8127], ["N", "1a", 0.0297, 0.4157, 0.3971], ["N", "1a", 0.0353, 0.4075, 0.8997], ["N", "1a", 0.1741, 0.7652, 0.5192], ["N", "1a", 0.175, 0.6008, 0.1058], ["N", "1a", 0.3822, 0.2104, 0.6165], ["N", "1a", 0.4509, 0.5723, 0.8973], ["N", "1a", 0.5032, 0.0676, 0.0135], ["N", "1a", 0.5615, 0.757, 0.2723], ["N", "1a", 0.6671, 0.1655, 0.3951], ["N", "1a", 0.707, 0.6065, 0.687], ["N", "1a", 0.8755, 0.2167, 0.1789], ["N", "1a", 0.916, 0.0597, 0.7835]], "relaxed_in": "r²SCAN", "starting_structure": "a calculated one from the Alexandria database"}, "values": {"band_gap_eV": 0.0, "gap_of_one_spin_eV": 1.18}, "ground_state": {"method": "r²SCAN", "program": "dft", "energy_above_hull_meV_per_atom": 9, "band_gap_eV": 0.0, "magnetic_order": "ferrimagnetic"}, "notes_on_the_results": {"notes": ["It is a half-metal in HSE06: the minority spin has a gap of 1.18 eV, with the Fermi level about 0.6 eV above the gap's lower edge.", "In r²SCAN it is a half-metal too.", "The remaining notes are on the crystal's structure and ground state.", "The crystal's relaxation began in space group C2/c with 24 atoms in the primitive cell, and didn't keep that symmetry.", "The crystal lies 9 meV per atom above another structure of this formula, one built by analogy with a form of Ce₂MnN₃, in space group Immm.", "Against the structure on which the magnetic orders were first compared, the lowest one's relaxation shifts atoms by up to 0.20 Å."]}, "run_times": {"this_property": ["HSE06 single point with band energies, 2 runs (24 atoms, 50 k-points, bands at 12 k-points, spin-polarised): 24 to 31 min each on 32 vCPUs.", "PBEsol+U single point, 4 runs (24 atoms, 12 k-points, spin-polarised): 18 to 26 s each on 4 vCPUs, summing to 88 s.", "PBEsol+U search for the lowest filling of the orbitals (24 atoms, 12 k-points, spin-polarised, light settings): 25 s on 4 vCPUs (AMD EPYC).", "Together these used 29 vCPU-hours."]}}